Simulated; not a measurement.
{"formula": "CoNiZn2", "space_group": "Cmmm", "property": "orbital make-up of the electronic states", "method": {"name": "r²SCAN, with Löwdin's projections of the states", "program": "our DFT code", "known_error": "In our tests on 61 crystals, our DFT code and VASP agreed within 0.05 eV on a centre and 1 point on a share nine times in ten, but another choice of orbitals often changes a share by 10 to 60% of itself, and typically moves a centre by 0.1 eV, or by 0.3 for an early metal's d and 0.7 for a metal's p."}, "notes": ["Our DFT code projects the states on free atoms' orbitals, made orthogonal by Löwdin's method, and our own script averages over energy, so counts and shares are approximate.", "A shell's centre is the mean energy of the middle 80% of its filled states, over all its element's atoms, and its marks are the means around their 10% and 90% points. Its count includes its share of the bonds, so a formally empty shell has one too.", "In our tests against measurement (in arXiv:1505.05245 and arXiv:2007.11150), r²SCAN put the d states of Zn and Cd 1.6 to 3.2 eV too high.", "Energies are from the Fermi level, and states are counted down to −12 eV, or −17 for Zn 3d. A shell may have gaps between its marks, so its centre is a mean and needn't be a level. Weight in a distant band can pull a mark far out, and the centre too.", "Densities of states are of both spins, and are converged to about 5%, except beside narrow peaks and in dips. Those at the Fermi level are averaged over about 0.1 eV, so beside a steep edge they take in its tail.", "The rest of the states lies in shells that aren't named, such as most elements' outer s, or in no orbital, as between the atoms. Most metals' empty p shells aren't projected on, so their neighbours' counts and shares take in part of that weight.", "The remaining notes are on the crystal's structure and ground state.", "r²SCAN puts the magnetic metals Cr, Fe and Co too low in energy beside many of their compounds, so one that has been made can seem unstable, most of all where that element is among its competing phases.", "r²SCAN can give a metal moments that are too large, or that the real one lacks, and can choose the wrong order."], "structure": {"cell": {"a": 5.248, "b": 7.004, "c": 2.559}, "sites": [["Co", "2a", 0, 0, 0], ["Ni", "2b", 0.5, 0, 0], ["Zn", "4f", 0.25, 0.25, 0.5]], "relaxed_in": "r²SCAN", "starting_structure": "a calculated one from the Alexandria database"}, "values": {"filled_shells": {"Co 3d": {"electrons_per_atom": 8.0, "centre_eV": -2.13, "lower_mark_eV": -4.0, "upper_mark_eV": -0.5}, "Ni 3d": {"electrons_per_atom": 9.0, "centre_eV": -1.61, "lower_mark_eV": -3.2, "upper_mark_eV": -0.6}, "Zn 3d": {"electrons_per_atom": 10.0, "centre_eV": -7.45, "lower_mark_eV": -8.0, "upper_mark_eV": -6.8}}, "states_at_the_fermi_level_per_eV_per_atom": 0.31, "mean_states_per_eV_per_atom_in_ranges_from_the_fermi_level": {"−1.5 to 0 eV": 1.27, "−0.3 to 0 eV": 0.53, "0 to 0.3 eV": 0.31, "0 to 1.5 eV": 0.47}, "shares_at_the_fermi_level_percent": {"Ni 3d": 35, "Co 3d": 32, "Zn 3d": 1, "the rest": 31}, "states_at_the_fermi_level_per_eV_per_atom_of_its_element": {"Co 3d": 0.4, "Ni 3d": 0.44, "Zn 3d": 0.009}}, "ground_state": {"method": "r²SCAN", "program": "our DFT code", "energy_above_hull_meV_per_atom": 76, "magnetic_order": "ferromagnetic"}, "notes_on_the_results": {"notes": ["Within 1.5 eV of the Fermi level the density of states, per eV and atom and averaged over about 0.1 eV, is highest (1.73) at −1.10 eV. Within 1.5 eV of the Fermi level it is lowest (0.29) at +0.10 eV.", "The remaining notes are on the crystal's structure and ground state.", "Another structure of this formula, one built by analogy with a form of NiRhZn₂, in space group Fm-3m, lies 6 meV per atom below the crystal."]}, "run_times": {"this_property": ["Our DFT code, r²SCAN single point with density of states (4 atoms, 1,134 k-points, 6,656-point k-mesh for the density of states, spin-polarised): 31 s on 16 vCPUs (Intel Xeon)."]}}